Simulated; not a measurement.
{"formula": "Pd4AuIn", "space_group": "C2/m", "property": "orbital make-up of the electronic states", "method": {"name": "r²SCAN, with Löwdin's projections of the states", "program": "our DFT code", "known_error": "In our tests on 61 crystals, our DFT code and VASP agreed within 0.05 eV on a centre and 1 point on a share nine times in ten, but another choice of orbitals often changes a share by 10 to 60% of itself, and typically moves a centre by 0.1 eV, or by 0.3 for an early metal's d and 0.7 for a metal's p."}, "notes": ["Our DFT code projects the states on free atoms' orbitals, made orthogonal by Löwdin's method, and our own script averages over energy, so counts and shares are approximate.", "A shell's centre is the mean energy of the middle 80% of its filled states, over all its element's atoms, and its marks are the means around their 10% and 90% points. Its count includes its share of the bonds, so a formally empty shell has one too.", "Energies are from the Fermi level, and states are counted down to −12 eV, or −17 for In 5s and In 5p. A shell may have gaps between its marks, so its centre is a mean and needn't be a level. Weight in a distant band can pull a mark far out, and the centre too.", "Densities of states are of both spins, and are converged to about 5%, except beside narrow peaks and in dips. Those at the Fermi level are averaged over about 0.1 eV, so beside a steep edge they take in its tail.", "The rest of the states lies in shells that aren't named, such as most elements' outer s, or in no orbital, as between the atoms. Most metals' empty p shells aren't projected on, so their neighbours' counts and shares take in part of that weight.", "These states are calculated without spin–orbit coupling, which would split Au 5d and In 5p."], "structure": {"cell": {"a": 8.897, "b": 3.942, "c": 5.772, "beta": 108.14}, "sites": [["Pd", "4i", 0.3328, 0, 0.1676], ["Pd", "4i", 0.3346, 0, 0.6667], ["Au", "2a", 0, 0, 0], ["In", "2c", 0, 0, 0.5]], "relaxed_in": "r²SCAN", "starting_structure": "a calculated one from the Alexandria database"}, "values": {"filled_shells": {"Pd 4d": {"electrons_per_atom": 9.4, "centre_eV": -2.39, "lower_mark_eV": -4.6, "upper_mark_eV": -0.7}, "Au 5d": {"electrons_per_atom": 9.7, "centre_eV": -4.35, "lower_mark_eV": -5.4, "upper_mark_eV": -1.7}, "In 5s": {"electrons_per_atom": 1.1, "centre_eV": -6.42, "lower_mark_eV": -8.0, "upper_mark_eV": -1.8}, "In 5p": {"electrons_per_atom": 2.0, "centre_eV": -3.8, "lower_mark_eV": -6.0, "upper_mark_eV": -1.0}}, "states_at_the_fermi_level_per_eV_per_atom": 0.39, "mean_states_per_eV_per_atom_in_ranges_from_the_fermi_level": {"−1.5 to 0 eV": 1.37, "−0.3 to 0 eV": 0.45, "0 to 0.3 eV": 0.38, "0 to 1.5 eV": 0.3}, "shares_at_the_fermi_level_percent": {"Pd 4d": 59, "In 5p": 12, "Au 5d": 5, "In 5s": 5, "the rest": 19}, "states_at_the_fermi_level_per_eV_per_atom_of_its_element": {"Pd 4d": 0.34, "Au 5d": 0.12, "In 5s": 0.11, "In 5p": 0.28}}, "ground_state": {"method": "r²SCAN", "program": "our DFT code", "energy_above_hull_meV_per_atom": 18, "magnetic_order": "none"}, "notes_on_the_results": {"notes": ["Within 1.5 eV of the Fermi level the density of states, per eV and atom and averaged over about 0.1 eV, is highest (1.93) at −0.75 eV. Within 1.5 eV of the Fermi level it is lowest (0.25) at +0.80 eV."]}, "run_times": {"this_property": ["Our DFT code, r²SCAN single point with density of states (6 atoms, 700 k-points, 3,888-point k-mesh for the density of states): 34 s on 16 vCPUs (AMD EPYC)."]}}